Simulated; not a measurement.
{"formula": "YPtSb", "space_group": "F-43m", "property": "Pockels effect", "method": {"name": "r²SCAN perturbation theory for χ⁽²⁾, the Raman tensors, the Born charges and the vibrations at Γ, in a clamped cell at 0 K and at low optical frequency", "program": "The DFT code, with our own scripts for combining those by Veithen, Gonze and Ghosez's formula", "known_error": "The error of these figures isn't known, since our tests against measurement counted no such run."}, "notes": ["A direction in square brackets is a lattice vector's.", "If spin–orbit coupling, which this response leaves out, makes the real gap narrower than r²SCAN's is without it, the electrons' response is probably larger, and if it closes or inverts the gap these values don't hold.", "The remaining notes are on the crystal's structure and ground state.", "The ground state's two gaps alone don't show whether spin–orbit coupling has inverted the bands.", "With spin–orbit coupling a gap in r²SCAN is usually too narrow, unless the bands are inverted, so it needn't be nearer the real one than the gap without."], "caution": "Some of these results are doubtful; see the notes after them.", "values": {"largest_r_pm_per_V": null, "largest_n3r_pm_per_V": null, "largest_n3r_over_the_permittivity_along_the_field_pm_per_V": null}, "structure": {"cell": {"a": 6.585}, "sites": [["Y", "4a", 0, 0, 0], ["Pt", "4c", 0.25, 0.25, 0.25], ["Sb", "4b", 0.5, 0.5, 0.5]], "relaxed_in": "r²SCAN", "starting_structure": "a measured one from the Crystallography Open Database"}, "ground_state": {"method": "r²SCAN", "program": "dft", "energy_above_hull_meV_per_atom": 0, "magnetic_order": "none"}, "notes_on_the_results": {"notes": ["This run failed a check, so its figures are only in these notes, as calculated, and aren't given as values. In r²SCAN the least direct gap is only 0.46 eV, which is too small for us to rely on a response of third order.", "The electrons' response keeps r²SCAN's own gap, which is about 0.5 eV on its k-mesh, though a mesh can miss the band edges. The cell is clamped, as above its acoustic resonances, so the part that a piezoelectric strain adds is left out.", "r in pm/V, with its electrons' and its ions' parts in brackets, and x, y and z along a, b and c: r₄₁ = +13.7 (+14.6, −0.96), and symmetry gives the rest.", "The largest coefficient for any polarisation of the light and direction of the field is 15.8 pm/V, for light polarised along [111] and a field along [111]. The clamped permittivity along that field is 19.3.", "Of that coefficient, taken as positive, the electrons give +16.9 pm/V and the ions −1.11. The ions' largest parts come from the vibrations at 125 cm⁻¹ (−1.46 pm/V, with its kinetic energy 52% on Sb and 46% on Pt) and 184 cm⁻¹ (+0.35 pm/V, with 76% on Y and 18% on Sb).", "The electrons' refractive index n at low frequency is 4.230. A field E changes the refractive index n by −n³rE/2.", "The product n³r reaches 1193 pm/V, for about the same light and field as r.", "The ratio of n³r to the clamped permittivity along the field reaches 61.7 pm/V, for about the same light and field as r.", "The remaining notes are on the crystal's structure and ground state.", "Without spin–orbit coupling, a narrow gap in r²SCAN of a compound of Sb, Te, Hg or Tl can be too wide as well as too narrow."]}, "run_times": {"this_property": ["r²SCAN DFPT Raman tensors and χ⁽²⁾ with their ground state (3 atoms, 5×5×5 k-mesh, 9×9×9 k-mesh for the density and further k-points of its own for the field's response): 64 s on 16 vCPUs (AMD EPYC).", "r²SCAN DFPT Γ-point phonons, permittivity and Born charges with their ground state (3 atoms, 8×8×8 k-mesh, 8×8×8 k-mesh for the density and further k-points of its own for the field's response): 38 s on 4 vCPUs (AMD EPYC).", "Together these used 20 vCPU-minutes."]}}